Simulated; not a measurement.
{"formula": "Ag2Zn5", "space_group": "C2/m", "property": "electric field gradients and quadrupole couplings", "method": {"name": "r²SCAN", "program": "dft", "known_error": "In our tests on 74 crystals, 83 quadrupole couplings of various elements lay typically 10% from the measured ones, and within 25% four times in five, though small ones can be far off."}, "caution": "Some of these results are doubtful; see the notes after them.", "values": {"sites": null}, "structure": {"cell": {"a": 8.814, "b": 3.869, "c": 6.154, "beta": 97.1}, "sites": [["Ag", "4i", 0.428, 0, 0.278], ["Zn", "2a", 0, 0, 0], ["Zn", "4i", 0.145, 0, 0.4264], ["Zn", "4i", 0.2841, 0, 0.8541]], "relaxed_in": "r²SCAN", "starting_structure": "a calculated one from the Alexandria database"}, "ground_state": {"method": "r²SCAN", "program": "dft", "energy_above_hull_meV_per_atom": 34, "magnetic_order": "none"}, "notes_on_the_results": {"notes": ["The gradients are for atoms at rest. Vzz is the tensor's principal value of largest size, in 10²¹ V/m², and η its asymmetry. C_Q is the size of eQVzz/h, for ⁶⁷Zn, which has spin 5/2 and Q = +122 mb (Stone, IAEA, INDC(NDS)-0833, 2021). A site's number counts its element's sites in the structure's order. None is given as a value, since a gradient at Zn didn't settle.", "At Zn1, Vzz = +1.66 at 88° to its shortest bond (to Ag) and η = 0.28, so ⁶⁷Zn has C_Q = 4.89 MHz and its highest NQR line at 1.44 MHz. A coarser mesh of k-points changes it by 7%.", "The gradient at Zn2 didn't settle, since its Vzz of about +0.31 changes by 0.10 on a coarser mesh of k-points.", "At Zn3, Vzz = −0.69 at 86° to its shortest bond (to Zn) and η = 0.28, so ⁶⁷Zn has C_Q = 2.04 MHz and its highest NQR line at 0.603 MHz. A coarser mesh of k-points changes it by 14%.", "Vzz at other sites: Ag −1.47.", "At another element's site that isn't called unsure, a coarser mesh of k-points may change the gradient by up to a quarter, or by 0.04 × 10²¹ V/m² where it is small."]}, "run_times": {"this_property": ["r²SCAN single point with electric field gradients, 2 runs (7 atoms): 18 s (1,944 k-points) and 34 s (4,032 k-points) on 16 vCPUs (AMD EPYC)."]}}